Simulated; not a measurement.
{"formula": "YScAg4", "space_group": "P4/mmm", "property": "electric field gradients and quadrupole couplings", "method": {"name": "r²SCAN", "program": "dft", "known_error": "In our tests on 74 crystals, 83 quadrupole couplings of various elements lay typically 10% from the measured ones, and within 25% four times in five, though small ones can be far off."}, "notes": ["The gradients are for atoms at rest. Vzz is the tensor's principal value of largest size. A coupling is the size of eQVzz/h, for the isotope's tabulated quadrupole moment Q (Stone, IAEA, INDC(NDS)-0833, 2021). A site's number counts its element's sites in the structure's order."], "caution": "Some of these results are doubtful; see the notes after them.", "structure": {"cell": {"a": 3.617, "c": 9.122}, "sites": [["Y", "1a", 0, 0, 0], ["Sc", "1d", 0.5, 0.5, 0.5], ["Ag", "2g", 0, 0, 0.34], ["Ag", "2h", 0.5, 0.5, 0.1813]], "relaxed_in": "r²SCAN", "starting_structure": "a calculated one from the Open Quantum Materials Database"}, "values": {"sites": {"Y": {"Vzz_1e21_V_per_m2": 0.94, "asymmetry": 0.0}, "Sc": {"Vzz_1e21_V_per_m2": 0.4, "asymmetry": 0.0, "Vzz_axis": "along c (towards a neighbouring Ag)", "isotope": "45Sc", "quadrupole_coupling_size_MHz": 2.14, "highest_NQR_line_MHz": 0.459}, "Ag1": {"Vzz_1e21_V_per_m2": -3.68, "asymmetry": 0.0}, "Ag2": {"Vzz_1e21_V_per_m2": -2.12, "asymmetry": 0.0}}}, "ground_state": {"method": "r²SCAN", "program": "dft", "energy_above_hull_meV_per_atom": 10, "magnetic_order": "none"}, "notes_on_the_results": {"notes": ["At Y, Ag1 and Ag2, a coarser mesh of k-points may change the gradient by up to a quarter, or by 0.04 × 10²¹ V/m² where it is small."]}, "run_times": {"this_property": ["r²SCAN single point with electric field gradients (6 atoms, 3,380 k-points): 13 s on 16 vCPUs (AMD EPYC).", "r²SCAN single point with electric field gradients (6 atoms, 1,568 k-points): 20 s on 4 vCPUs (AMD EPYC).", "Together these used 4.8 vCPU-minutes."]}}